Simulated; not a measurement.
{"property": "hyperfine couplings of a paramagnetic defect, as ESR and ENDOR would see them", "host": "4H-SiC", "formula": "SiC", "defect": "a vacancy of C next to an interstitial H", "symbol": "v_C–H_i", "charge": 0, "spin_S": "1/2", "lies_on": "the quasi-cubic site of C", "method": "Every coupling is calculated by DFT, and not measured, in the plane-wave PAW program VASP 6.6.1 (a patched build), with the tensors as in Szász, Hornos, Marsman and Gali (Phys. Rev. B 88, 075202). Each is under its method's name: the screened hybrid HSE06; DD-PBE0, an unscreened hybrid with a share of 1/ε∞ = 0.151 of exact exchange (with ε∞ from r²SCAN in our DFT code); the meta-GGA r²SCAN; or the GGA PBEsol. With less exact exchange a trapped carrier tends to spread further. The cell has 160 sites, on r²SCAN's lattice from our DFT code, with the Γ point alone, a cutoff of 400 eV and the PAW files C, H and Si_GW. The starting structure and the spin came from an earlier search over sites, shapes and spins, in r²SCAN and HSE06 in our DFT code. HSE06 relaxed it at that spin, aiming at forces under 0.05 eV/Å. Each method was then made self-consistent at that one structure and spin, from HSE06's orbitals. To show the one k-point's error, which is probably smaller in the hybrids, PBEsol was also run on a 2×2×2 Monkhorst–Pack mesh. The contact term includes VASP's perturbative term for the core's polarisation at C, which VASP finds with a GGA's potential in every method. It leaves out the frozen core's polarisation at Si. The calculation is scalar-relativistic, with no spin–orbit coupling, and so has no g shift and no orbital term. It has no vibrations either. Nuclear spins, moments and abundances are from EasySpin's table, after Stone (IAEA INDC(NDS)-0658 and 0650).", "lab_check": "For nuclei other than transition-metal guests' own, the method passed its check against 73 measured couplings of 45 centres: HSE06's median error in a coupling's size was 7%, with 65 within 30%. DD-PBE0's was 7%, r²SCAN's 10% and PBEsol's 19%. HSE06's median error in 16 measured quadrupole couplings' sizes was 8%, and 58 of 71 centres had the point group of their source's model. Signs weren't checked, and many of the measured values were read from abstracts or from others' tables. Another 8 measured centres have no finished calculation.", "known_error": "In tests in HSE06 on a few centres, the largest coupling of the atom with the most spin changed by up to 7% in a cell twice as large (5 centres, in SiC, AlN, Si₃N₄ and HfO₂), by up to 3% with a higher cutoff and finer grids (9 centres), and by under 1% when relaxed further (10). In the first two of those tests, weaker couplings changed by up to 11% and 6%. All of those were at the Γ point. For five more centres in smaller cells of InGaZnO₄, In₂O₃ and ZnO, three of them at a mean-value point, the higher cutoff and finer grids changed none by over 4%. In narrower gaps the spin reaches further, and the errors are larger: for Se⁺ in Si, in PBEsol, 512 sites on a mesh changed the nearest Si's coupling by about 20%, and a weaker one by over a factor of two. Each PAW file was tested on a few small radicals or free ions, against all-electron X2C in PySCF in the same functional, with the coupling's operator by our own code. Each isotope below has VASP's error in a for the worst test with s-like spin, and for the worst with pure p or d spin, whose a comes from polarisation alone, where there was such a test. Those errors are percentages of the all-electron HSE06 value, and a positive one lies on the side away from zero. With p or d spin, much of r²SCAN's and PBEsol's difference from HSE06 in a is this error in the core's treatment, so b and the atoms' spins compare the functionals more fairly. The field gradients weren't tested in that way. Quadrupole couplings of B, Zn, Ga, Ge and In may be somewhat off. Searching 61 defects again, with three times the random moves, found a lower state at 7 of their 183 stable charges (4%).", "definitions": "Couplings are for H = S·A·I, with the state's whole spin S, and include the sign of the isotope's magnetic moment. The isotropic part a is the contact term. The axial part b is half of the dipolar principal value of largest size, so an axial tensor has a + 2b along its axis and a − b across it. At g = 2, 28.0 MHz splits a line by 1 mT. Vzz is the electric field gradient's principal value of largest size, and η is |Vxx − Vyy|/|Vzz|. In the methods other than HSE06, b and Vzz are from the principal values whose axes lie nearest to HSE06's. An atom's spin is the net spin, in electrons, of all the space that is nearer to it than to any other atom, so a vacancy's is shared among its neighbours. The parts by angular momentum are those within its PAW sphere, which misses much of a diffuse orbital and can take in some of a neighbour's. Places are in Å from the defect's middle. They and the axes are in the Cartesian frame of the primitive cell below. A small v is a vacancy.", "structure_in_HSE06": {"in_words": "One H lies between the sites, with 2 Si at 1.56 to 1.75 Å. A 4-fold site of C is empty, 0.90 Å from the H.", "atoms_as_element_x_y_z_spin": ["H -0.29 0.16 -0.31 0.15", "Si 0.23 -0.13 -1.75 0.12", "Si -1.34 0.76 0.96 0.27", "Si 0.44 -1.81 1.01 0.05", "Si 1.80 0.53 1.00 0.05", "C -1.29 -1.06 -2.28 0.01", "C 0.27 1.65 -2.28 0.01", "C -1.27 2.52 0.30 0.03", "C -2.83 -0.15 0.30 0.03"]}, "spin_on_all_atoms_by_element": {"HSE06": {"C": 0.26, "H": 0.15, "Si": 0.59}, "DD-PBE0": {"C": 0.26, "H": 0.15, "Si": 0.59}, "r²SCAN": {"C": 0.26, "H": 0.14, "Si": 0.59}, "PBEsol": {"C": 0.29, "H": 0.14, "Si": 0.57}, "PBEsol on the mesh": {"C": 0.28, "H": 0.14, "Si": 0.58}}, "isotopes": {"¹H": {"I": "1/2", "γ/2π_MHz/T": 42.577, "natural_abundance_percent": 99.9885, "tests_on_radicals": {"with s-like spin": {"all_electron_a_in_HSE06_MHz": 1440, "VASP's_error_percent": {"HSE06": 0, "r²SCAN": 1, "PBEsol": 0}}}}, "²⁹Si": {"I": "1/2", "γ/2π_MHz/T": -8.465, "natural_abundance_percent": 4.6832, "tests_on_radicals": {"with s-like spin": {"all_electron_a_in_HSE06_MHz": -416, "VASP's_error_percent": {"HSE06": 1, "r²SCAN": -5, "PBEsol": 2}}, "with pure p spin": {"all_electron_a_in_HSE06_MHz": -145, "VASP's_error_percent": {"HSE06": 3, "r²SCAN": -15, "PBEsol": 8}}, "VASP's_error_in_b_in_HSE06_percent": -1}}, "¹³C": {"I": "1/2", "γ/2π_MHz/T": 10.708, "natural_abundance_percent": 1.07, "tests_on_radicals": {"with s-like spin": {"all_electron_a_in_HSE06_MHz": 288, "VASP's_error_percent": {"HSE06": 1, "r²SCAN": 9, "PBEsol": 5}}, "with pure p spin": {"all_electron_a_in_HSE06_MHz": 83.2, "VASP's_error_percent": {"HSE06": 5, "r²SCAN": 40, "PBEsol": 19}}, "VASP's_error_in_b_in_HSE06_percent": 3}}}, "about_the_shells": "No symmetry was imposed on the runs. The approximate point group has those of the crystal's operations that keep the nearby atoms within 0.07 Å (0.2 Å in a flexible network, if its bonds match), and the main spins and their couplings within 15%, in HSE06 or on a mesh if one was run. Spins and tensors are averaged over it, since the supercell and its k-point often have less symmetry than the defect. Where they split like nuclei by more than that, the group found is too low. A shell is the nuclei of one element that lie about as far from the defect's middle and whose principal values match within about 5% of the largest, by symmetry or by chance. Its values are their mean, and its place, neighbours and axis are those of one of them. Only the defect's own atoms, those with the most spin and the most strongly coupled are given, and none that lies nearly as close to the defect's image in the next cell. The values are for one frozen structure, whose spin can be gathered on fewer atoms than ESR finds. A real centre that hops or tunnels between like distortions shows their average, and one on another of the host's sites may differ.", "approximate_point_group": "Cs", "shells": [{"nucleus": "¹H", "count": 1, "role": "the defect's own", "place_Å": "-0.29 0.16 -0.31", "from_the_nearest_atom_with_the_most_spin_Å": 1.75, "neighbours": "2 Si at 1.56 to 1.75 Å", "spin_on_each_atom": {"HSE06": 0.15, "DD-PBE0": 0.148, "r²SCAN": 0.145, "PBEsol": 0.14, "PBEsol on the mesh": 0.139}, "spin_in_its_sphere_in_HSE06": {"s": -0.015, "p": 0.011}, "isotropic_a_MHz": {"HSE06": -62.0, "DD-PBE0": -54.2, "r²SCAN": -67.8, "PBEsol": -30.6, "PBEsol on the mesh": -30.4}, "axial_b_MHz": {"HSE06": 21.0, "DD-PBE0": 20.0, "r²SCAN": 21.3, "PBEsol": 17.3, "PBEsol on the mesh": 17.5}, "principal_values_in_HSE06_MHz": [-83.5, -82.4, -20.0], "axis_of_b_in_HSE06": "-0.52 0.30 0.80"}, {"nucleus": "²⁹Si", "count": 1, "role": "the one with the most spin in HSE06", "place_Å": "-1.34 0.76 0.96", "neighbours": "1 H at 1.75 Å and 3 C at 1.87 to 1.90 Å", "spin_on_each_atom": {"HSE06": 0.273, "DD-PBE0": 0.264, "r²SCAN": 0.273, "PBEsol": 0.237, "PBEsol on the mesh": 0.238}, "spin_in_its_sphere_in_HSE06": {"s": 0.042, "p": 0.135, "d": 0.004}, "isotropic_a_MHz": {"HSE06": -368, "DD-PBE0": -349, "r²SCAN": -386, "PBEsol": -309, "PBEsol on the mesh": -315}, "axial_b_MHz": {"HSE06": -45.1, "DD-PBE0": -43.7, "r²SCAN": -44.5, "PBEsol": -39.4, "PBEsol on the mesh": -38.7}, "principal_values_in_HSE06_MHz": [-458, -324, -322], "axis_of_b_in_HSE06": "0.83 -0.48 -0.29"}, {"nucleus": "²⁹Si", "count": 1, "place_Å": "0.23 -0.13 -1.75", "from_the_nearest_atom_with_the_most_spin_Å": 3.26, "neighbours": "1 H at 1.56 Å and 3 C at 1.86 to 1.88 Å", "spin_on_each_atom": {"HSE06": 0.118, "DD-PBE0": 0.116, "r²SCAN": 0.12, "PBEsol": 0.107, "PBEsol on the mesh": 0.108}, "spin_in_its_sphere_in_HSE06": {"s": 0.018, "p": 0.066, "d": 0.004}, "isotropic_a_MHz": {"HSE06": -158, "DD-PBE0": -151, "r²SCAN": -171, "PBEsol": -138, "PBEsol on the mesh": -137}, "axial_b_MHz": {"HSE06": -22.5, "DD-PBE0": -21.8, "r²SCAN": -22.5, "PBEsol": -19.3, "PBEsol on the mesh": -20.3}, "principal_values_in_HSE06_MHz": [-203, -136, -135], "axis_of_b_in_HSE06": "0.02 -0.01 1.00"}, {"nucleus": "¹³C", "count": 1, "place_Å": "-1.26 0.73 2.86", "from_the_nearest_atom_with_the_most_spin_Å": 1.9, "neighbours": "4 Si at 1.88 to 1.90 Å", "spin_on_each_atom": {"HSE06": 0.051, "DD-PBE0": 0.05, "r²SCAN": 0.049, "PBEsol": 0.048, "PBEsol on the mesh": 0.052}, "spin_in_its_sphere_in_HSE06": {"s": 0.005, "p": 0.02}, "isotropic_a_MHz": {"HSE06": 30.6, "DD-PBE0": 29.2, "r²SCAN": 35.0, "PBEsol": 25.5, "PBEsol on the mesh": 26.0}, "core's_part_of_a_in_HSE06_MHz": -3.62, "axial_b_MHz": {"HSE06": 4.32, "DD-PBE0": 4.25, "r²SCAN": 4.32, "PBEsol": 3.94, "PBEsol on the mesh": 4.35}, "principal_values_in_HSE06_MHz": [39.3, 26.8, 25.8], "axis_of_b_in_HSE06": "-0.46 0.26 0.85"}, {"nucleus": "¹³C", "count": 1, "place_Å": "1.81 -1.04 -2.21", "from_the_nearest_atom_with_the_most_spin_Å": 4.82, "neighbours": "4 Si at 1.88 to 1.91 Å", "spin_on_each_atom": {"HSE06": 0.041, "DD-PBE0": 0.041, "r²SCAN": 0.041, "PBEsol": 0.043, "PBEsol on the mesh": 0.041}, "spin_in_its_sphere_in_HSE06": {"s": 0.004, "p": 0.017}, "isotropic_a_MHz": {"HSE06": 25.8, "DD-PBE0": 25.5, "r²SCAN": 29.8, "PBEsol": 25.0, "PBEsol on the mesh": 22.0}, "core's_part_of_a_in_HSE06_MHz": -3.05, "axial_b_MHz": {"HSE06": 3.49, "DD-PBE0": 3.51, "r²SCAN": 3.57, "PBEsol": 3.53, "PBEsol on the mesh": 3.46}, "principal_values_in_HSE06_MHz": [32.7, 22.4, 22.1], "axis_of_b_in_HSE06": "-0.65 0.37 0.67"}, {"nucleus": "²⁹Si", "count": 1, "place_Å": "1.82 -1.05 -4.12", "from_the_nearest_atom_with_the_most_spin_Å": 6.25, "neighbours": "4 C at 1.88 to 1.91 Å", "spin_on_each_atom": {"HSE06": 0.013, "DD-PBE0": 0.013, "r²SCAN": 0.014, "PBEsol": 0.015, "PBEsol on the mesh": 0.015}, "spin_in_its_sphere_in_HSE06": {"s": 0.002, "p": 0.005, "d": 0.002}, "isotropic_a_MHz": {"HSE06": -16.8, "DD-PBE0": -16.8, "r²SCAN": -18.3, "PBEsol": -16.0}, "axial_b_MHz": {"HSE06": -1.91, "DD-PBE0": -1.95, "r²SCAN": -2.1, "PBEsol": -1.99, "PBEsol on the mesh": -1.97}, "principal_values_in_HSE06_MHz": [-20.6, -14.9, -14.8], "axis_of_b_in_HSE06": "0.27 -0.15 0.95"}, {"nucleus": "²⁹Si", "count": 2, "place_Å": "-4.36 0.73 0.94", "from_the_nearest_atom_with_the_most_spin_Å": 3.02, "neighbours": "4 C at 1.87 to 1.90 Å", "spin_on_each_atom": {"HSE06": 0.012, "DD-PBE0": 0.013, "r²SCAN": 0.012, "PBEsol": 0.014, "PBEsol on the mesh": 0.015}, "spin_in_its_sphere_in_HSE06": {"s": 0.002, "p": 0.004, "d": 0.003}, "isotropic_a_MHz": {"PBEsol": -16.0, "PBEsol on the mesh": -24.3}, "axial_b_MHz": {"HSE06": -1.61, "DD-PBE0": -1.6, "r²SCAN": -1.64, "PBEsol": -1.58, "PBEsol on the mesh": -1.53}, "principal_values_in_HSE06_MHz": [-18.9, -14.2, -13.9], "axis_of_b_in_HSE06": "0.68 -0.61 -0.42"}, {"nucleus": "²⁹Si", "count": 1, "place_Å": "0.29 -0.16 3.48", "from_the_nearest_atom_with_the_most_spin_Å": 3.14, "neighbours": "4 C at 1.88 to 1.90 Å", "spin_on_each_atom": {"HSE06": 0.006, "DD-PBE0": 0.006, "r²SCAN": 0.005, "PBEsol": 0.007, "PBEsol on the mesh": 0.007}, "spin_in_its_sphere_in_HSE06": {"s": 0.002, "p": 0.003}, "isotropic_a_MHz": {"HSE06": -14.5, "DD-PBE0": -14.1, "PBEsol": -12.7, "PBEsol on the mesh": -14.6}, "axial_b_MHz": {"HSE06": -1.07, "DD-PBE0": -1.07, "r²SCAN": -1.0, "PBEsol": -1.1, "PBEsol on the mesh": -1.19}, "principal_values_in_HSE06_MHz": [-16.6, -13.8, -13.1], "axis_of_b_in_HSE06": "0.83 -0.48 0.27"}], "agreement_between_methods": {"about": "Each is against HSE06. The overlap is 1 − Σ|s − s′|/Σ(|s| + |s′|) over all atoms, and is 1 where their spins are the same. The counts and the mean are over the shells above that have a principal value of 5 MHz or more in HSE06, and the mean is of the changes' sizes, in the principal value whose axis lies nearest to that of HSE06's largest.", "DD-PBE0": {"overlap_of_the_atoms'_spins": 0.99, "shells_with_the_same_sign_of_a": "8 of 8", "same_strongest_shell": true, "mean_change_in_the_largest_principal_value_percent": 3}, "r²SCAN": {"overlap_of_the_atoms'_spins": 0.98, "shells_with_the_same_sign_of_a": "8 of 8", "same_strongest_shell": true, "mean_change_in_the_largest_principal_value_percent": 8}, "PBEsol": {"overlap_of_the_atoms'_spins": 0.94, "shells_with_the_same_sign_of_a": "8 of 8", "same_strongest_shell": true, "mean_change_in_the_largest_principal_value_percent": 13}}, "host_crystal": {"space_group": "P6_3mc", "primitive_cell_Å": ["3.0779 0.0000 0.0000", "-1.5390 2.6655 0.0000", "0.0000 0.0000 10.0772"], "supercell_matrix": [[0, 4, 0], [2, -1, -1], [-5, -2, 0]], "nearest_image_Å": 12.3}, "run_times": ["a rough start in PBEsol or PBEsol+U, an HSE06 relaxation, and the couplings in HSE06 and then in the three other methods, and in PBEsol on a mesh, in VASP (160 atoms): 1,825 s on 16 vCPUs (Intel Xeon)."]}